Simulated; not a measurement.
{"formula": "GaAlCrF6", "space_group": "C2", "property": "effective masses", "method": {"name": "r²SCAN+U without spin–orbit coupling or phonons, as the bare bands' conductivity masses, averaged over each edge's carriers at 300 K", "program": "The DFT code and BoltzTraP2 26.3.1"}, "notes": ["A carrier's mass is the harmonic mean over directions.", "The distance to the next band is the least at one k-point, among the states within 0.1 eV of the edge.", "A density-of-states mass is that of one band with both spins which would hold as many carriers.", "The moments are held in their order, which a real crystal may have lost at 300 K. Another order, even of nearly the same energy, can halve or double a heavy mass.", "Values are capped at 50 mₑ. A heavier mass is only rough, and the interpolation's noise can make it far too light.", "These masses can depend strongly on the U, and with the same U two codes differed by a quarter in one of our tests. Real carriers in such a crystal may hop as small polarons, which are left out.", "Coordinates of k are in the reciprocal axes of the conventional cell.", "The remaining notes are on the crystal's structure and ground state.", "In our tests on five chlorides and bromides, the gap in r²SCAN with a U was up to 1.5 eV too narrow. We have tested no fluoride, whose gap may be several eV too narrow.", "r²SCAN+U can choose the wrong magnetic order, or give one to a crystal that really has none."], "caution": "Some of these results are doubtful; see the notes after them.", "structure": {"cell": {"a": 5.582, "b": 8.828, "c": 5.471, "beta": 90.83}, "sites": [["Ga", "2a", 0, 0, 0], ["Al", "2b", 0, 0.3118, 0.5], ["Cr", "2b", 0, 0.6501, 0.5], ["F", "4c", 0.1147, 0.4693, 0.6887], ["F", "4c", 0.1252, 0.176, 0.7085], ["F", "4c", 0.215, 0.8043, 0.6592]], "relaxed_in": "r²SCAN+U (U = 1 eV on Cr)", "starting_structure": "a calculated one from the Alexandria database"}, "values": {"electron_mass_mₑ": 16, "electron_masses_by_direction_mₑ": {"along b": 10, "at 2° from [101]": 17, "at 3° from [10−1]": 39}, "electron_density_of_states_mass_mₑ": 10, "effective_density_of_conduction_states_at_300_K_per_cm3": 7.9e+20, "conduction_bottom_at": "zone-boundary point k = (0, 1, 0.5)", "distance_to_the_next_conduction_band_of_its_spin_eV": 0.73, "distance_to_the_conduction_bottom_of_the_other_spin_eV": 0.71, "hole_mass_mₑ": 32, "hole_masses_by_direction_mₑ": {"at 20° from a": 24, "along b": 26, "at 20° from the normal to the ab plane": "over 50"}, "hole_density_of_states_mass_mₑ": 14, "effective_density_of_valence_states_at_300_K_per_cm3": 1.3e+21, "valence_top_at": "near k = (0.12, 0, 0.31)", "distance_to_the_next_valence_band_of_its_spin_eV": 0.8, "distance_to_the_valence_top_of_the_other_spin_eV": 1.86}, "ground_state": {"method": "r²SCAN+U", "program": "dft", "energy_above_hull_meV_per_atom": 162, "magnetic_order": "ferromagnetic", "kind_of_order_is_decided_in_this_method": false}, "notes_on_the_results": {"notes": ["Holes, whose edge lies at a point near k = (0.12, 0, 0.31): 23.8 mₑ at 20° from a, 26.0 along b and 76 at 20° from the normal to the ab plane, with a harmonic mean of 32.1. Their density-of-states mass, that of one band with both spins which would hold as many carriers as all their valleys do, is 14.2 mₑ. At the edge's own wavevector, the next band of its spin lies 0.91 eV lower. Among the states within 0.1 eV of the edge, that vertical distance falls to about 0.80 eV. The other spin's edge lies about 1.86 eV lower.", "HSE06 puts the conduction bottom at zone-boundary point k = (0.5, 0.5, 0), so the electrons' masses may differ from these.", "The gap of these bands, 2.34 eV, is well under HSE06's, 4.23, but HSE06 can overstate the gaps of such compounds, so either may be the nearer.", "The remaining notes are on the crystal's structure and ground state.", "The magnetic order is undecided, since the lowest states are too close to rank with confidence.", "The gap depends on the order: in r²SCAN+U and on the same k-points, another state, with opposed spins and no net moment, has a gap that is 0.07 eV wider."], "on_the_method": {"known_error": "We have no test on magnets or on bands as narrow as its electrons' and holes', whose masses depend strongly on the functional and the U, and whose real carriers often hop as small polarons."}}, "run_times": {"this_property": ["r²SCAN+U single point with band energies, 5 runs (9 atoms, 360 k-points, spin-polarised): from 13 s (bands at 2 k-points) to 32 s (bands at 320 k-points) on 16 vCPUs (AMD EPYC), summing to 1.9 min.", "BoltzTraP2, band interpolation and Boltzmann transport (9 atoms, 2 bands, 298 irreducible k-points): 4 s on 4 vCPUs (AMD EPYC).", "Together these used 30 vCPU-minutes."]}}